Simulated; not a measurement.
{"material": "perovskite SrZrO₃ with 1 Y for Zr and 1 interstitial H in 8 formula units, in the lowest arrangement found, stress-free", "wanted": "its permittivity, soft modes and gap, as a capacitor's dielectric", "series": ["perovskite SrMO₃ with 1 Y for M and 1 interstitial H in 8 formula units, in the lowest arrangement found, stress-free: M changes", "perovskite AZrO₃ with 1 Y for Zr and 1 interstitial H in 8 formula units, in the lowest arrangement found, stress-free: A changes", "perovskite SrZrO₃ with 1 M for Zr and 1 interstitial H in 8 formula units, in the lowest arrangement found, stress-free: M changes", "perovskite SrZrO₃ with 1 Y for Zr in 8 formula units, made neutral, in the lowest arrangement found, stress-free: what makes it neutral changes"], "method": "Plane-wave PAW DFT in VASP 6.6.1 (a patched build, r10), at 0 K and without spin, in a neutral periodic cell, Sr₈Zr₇YHO₂₄. It has a cutoff of 600 eV, mostly the GW potentials, a correction for Pulay stress, and 8 k-points, moved a quarter of a step off Γ. The learned potential PET-MAD relaxed all 4 distinct arrangements of the added and missing atoms. It then searched for distortions from 37 shaken starts, and PBEsol relaxed its lowest 3 minima and went on from the lowest. Each functional relaxed the atoms and the lattice itself, and went on downhill wherever a vibration at Γ was unstable, alone or with a strain, whose stiffness was taken from the learned potential. So only distortions with this cell's period were tried. Force constants are by central differences: along all 120 directions in PBEsol, and along the soft and polar ones (20 in r²SCAN+rVV10 and 22 in the LDA) in the others, with PBEsol's between the rest. Optical permittivities and Born charges are by perturbation theory, which VASP doesn't have for meta-GGAs. So each permittivity that is labelled r²SCAN+rVV10 has that functional's structure and forces, but PBEsol's optical part and Born charges on that structure. For fields of 1 MV/cm, the atoms are relaxed at fixed strain under the field's forces on their zero-field Born charges, with the symmetry that the field leaves. Gaps are on a finer mesh through Γ. A hybrid's is for the r²SCAN+rVV10 structure, as PBEsol's gap there plus the hybrid's change from it on a coarse mesh. The dielectric-dependent hybrid is PBE0 with its share of exact exchange set to 1 over PBEsol's mean optical permittivity there.", "definitions": "Permittivities are relative and at fixed strain, for one domain with classical ions at 0 K, and have no part from moving walls, hopping defects or carriers. a, b and c are the conventional axes of the ideal perovskite structure, as this cell deforms them. Where it shears them, values along a, b and c are along the three perpendicular directions that lie nearest to them. A mean is a third of the trace. A numerical range is for every force constant being 0.1 eV/Å² stiffer or softer, and a permittivity is given as over a value where a direction that carries a dipole is too flat to resolve. The permittivity between two fields is the change in electric displacement over the change in field, each applied to the relaxed cell. An axis's soft mode is the lowest transverse vibration that gives at least a tenth of the ions' permittivity along it, or else the one that gives most. Where several give about a tenth, a slight change in the forces can change which that is. A negative frequency is an imaginary one. A polar distortion is one that allows a polarisation which the ions on their ideal sites wouldn't, and may be only a dopant's off-centring. Shifts are from the nearest ideal sites, less the anions' mean shift. Their polarisation has no part from the electrons, and includes that of the atoms that move around a dopant or vacancy, which isn't ferroelectricity. Space groups hold within 0.012 Å, and coordinations are Hoppe's effective ones. A cell's framework is the bonds of the cations on Zr's sites, up to 1.3 times each one's mean length. The cell counts as its phase while it keeps most of the ideal framework's bonds, gains few others, and keeps roughly its shape, so it may be tilted, distorted, or rebuilt around a dopant.", "known_errors": ["Against measurements, where the first method is judged by marks that were set beforehand. In these checks alone, a cell with any polar distortion counts as having a 1/ε of 0, since none of the measured crystals is ferroelectric.", "1/ε of zirconates, hafnates, scandates and like perovskites at room temperature, in r²SCAN+rVV10, PBEsol and the LDA: 22 values are off by a mean 10%, 13% and 11%, or with signs −2.5%, −8% and −2.3% (mark 20%). That passes.", "1/ε between undoped oxides or their axes, in r²SCAN+rVV10, PBEsol and the LDA: 20 changes are off by 23%, 24% and 26% of their mean size (mark 50%); the sign is right in 20, 20 and 20 of 20 (mark 80%). That passes. Scored again afterwards, with each polar cell's own permittivity: 20 changes are off by 24%, 26% and 26% of their mean size; the sign is right in 20, 19 and 20 of 20.", "1/ε with doping or alloying, in rutile, perovskites and MgO, where Al in rutile has only a sign, in r²SCAN+rVV10, PBEsol and the LDA: 7 changes are off by 132%, 122% and 136% of their mean size (mark 50%); the sign is right in 8, 5 and 7 of 10 (mark 80%). That misses. Scored again afterwards, with each polar cell's own permittivity: 7 changes are off by 62%, 72% and 63% of their mean size; the sign is right in 8, 6 and 7 of 10.", "The permittivity in a field has no check against measurements for such oxides.", "Undoped oxides' soft modes at room temperature, in r²SCAN+rVV10, PBEsol and the LDA: 11 values are off by a mean 17%, 27% and 15%, or with signs −14%, −27% and −9% (mark 15%). That misses.", "Undoped oxides' lattice constants at room temperature, in r²SCAN+rVV10, PBEsol and the LDA: 12 values are off by a mean 0.2%, 0.3% and 1.2%, or with signs −0.2%, −0.3% and −1.2% (mark 0.5%). That passes.", "Undoped oxides' optical permittivity, which for the first method is PBEsol's on its structure, in r²SCAN+rVV10, PBEsol and the LDA: 7 values are off by a mean 15%, 16% and 15%, or with signs 15%, 16% and 15% (mark 10%). That misses.", "Undoped oxides' gaps, mostly optical ones, in HSE06, the dielectric-dependent hybrid, r²SCAN+rVV10, PBEsol and the LDA: 18 values are off by a mean 8%, 6%, 29%, 42% and 40%, or with signs −2.6%, 3.0%, −29%, −42% and −40% (mark 10%); 11 changes are off by 38%, 20%, 38%, 48% and 43% of their mean size (mark 50%); the sign is right in 10, 11, 10, 9 and 10 of 11 (mark 80%). That passes.", "A ferroelectric cell's permittivity is that of one frozen domain. So a dopant or strain that makes it more polar can lower it here, and yet raise it at room temperature, by bringing the Curie point nearer. No such permittivity has a check against measurements.", "A finer k-mesh moved a soft mode's force constant by up to 0.1 eV/Å² in rutile, anatase and SrTiO₃, which is about 3% of a permittivity of 100, and 30% of one of 1,000. Equivalent axes can differ by as much. Four cases were repeated whole on finer meshes, which moved their gaps by under 1%.", "In the first 63 repeats in Quantum ESPRESSO, with other potentials, PBEsol's 1/ε differed by a median 3%. Soft crystals differed more: KTaO₃'s permittivity was about 330 here and 2,500 there, and BaO's 109 and 75.", "A doped cell is one arrangement, and not an average over them. So the arrangement, and the cell's shape, can decide the sign of a change, and of a trend with the share.", "The learned potential slightly favours polar forms. Of the first 135 cells that were searched again from another seed, two ended lower, by 1 and 4 meV per formula unit. "], "doubts": ["Some of these results are doubtful; see the notes after them."], "static_permittivity_along_a_b_c": {"r²SCAN+rVV10": [32.4, 35.4, 32.9], "PBEsol": [35.0, 38.7, 36.4], "LDA": [30.1, 33.0, 31.8]}, "mean_static_permittivity": {"r²SCAN+rVV10": 33.6, "PBEsol": 36.7, "LDA": 31.6}, "principal_static_permittivities": {"r²SCAN+rVV10": [28.8, 33.4, 38.5], "PBEsol": [31.2, 36.9, 42.1], "LDA": [27.3, 32.3, 35.3]}, "optical_permittivity_along_a_b_c": {"PBEsol on the r²SCAN+rVV10 structure": [4.47, 4.57, 4.55], "PBEsol": [4.47, 4.58, 4.56], "LDA": [4.47, 4.58, 4.56]}, "along b (the most polarisable axis in PBEsol)": {"static_permittivity's_numerical_range": {"r²SCAN+rVV10": [34.2, 37.0], "PBEsol": [37.1, 40.8], "LDA": [32.0, 34.3]}, "permittivity_between_fields_of_±1_MV_per_cm": {"r²SCAN+rVV10": 35.5, "PBEsol": 38.8, "LDA": 32.9}, "polarisation_gained_in_each_field_uC_per_cm2": {"r²SCAN+rVV10": [3.01, 3.09], "PBEsol": [3.3, 3.41], "LDA": [2.8, 2.85]}, "energy_stored_in_each_field_J_per_cm3": {"r²SCAN+rVV10": [1.5, 1.55], "PBEsol": [1.64, 1.71], "LDA": [1.39, 1.43]}}, "soft_mode_along_a_b_c_per_cm": {"r²SCAN+rVV10": [216, 68, 219], "PBEsol": [209, 65, 210], "LDA": [217, 68, 219]}, "its_share_of_the_ions'_permittivity": {"r²SCAN+rVV10": [0.16, 0.12, 0.25], "PBEsol": [0.14, 0.11, 0.23], "LDA": [0.16, 0.1, 0.24]}, "the_cell's_lowest_and_highest_optical_vibration_per_cm": {"PBEsol": [62, 2714]}, "gap_eV": {"r²SCAN+rVV10": 4.08, "PBEsol": 3.52, "LDA": 3.52, "HSE06": 5.19, "dielectric-dependent hybrid": 5.67}, "dielectric-dependent_hybrid's_share_of_exact_exchange": 0.221, "space_group": {"r²SCAN+rVV10": "P1, with a polar distortion", "PBEsol": "P1, with a polar distortion", "LDA": "P1, with a polar distortion"}, "a_b_c_A": {"r²SCAN+rVV10": [4.123, 4.156, 4.096], "PBEsol": [4.11, 4.148, 4.082], "LDA": [4.073, 4.115, 4.046]}, "angles_deg": {"r²SCAN+rVV10": [90.0, 90.0, 90.6], "PBEsol": [90.0, 90.0, 90.7], "LDA": [90.0, 90.0, 90.7]}, "volume_per_formula_unit_A3": {"r²SCAN+rVV10": 70.19, "PBEsol": 69.59, "LDA": 67.8}, "mean_polar_shift_of_Zr_along_a_b_c_A": {"r²SCAN+rVV10": [0.011, 0.003, 0.017], "PBEsol": [0.01, 0.004, 0.017], "LDA": [0.009, 0.005, 0.015]}, "polarisation_of_the_ions'_shifts_by_formal_charges_uC_per_cm2": {"r²SCAN+rVV10": 1.9, "PBEsol": 2.2, "LDA": 2.4}, "mean_angle_at_the_anions_that_join_octahedra_deg": {"r²SCAN+rVV10": 153.7, "PBEsol": 153.1, "LDA": 152.3}, "what_explains_them_in_r²SCAN+rVV10": {"by_element": {"Sr": {"mean_bond_A": 2.654, "shortest_bond_A": 2.422, "coordination": 7.4, "largest_shift_A": 0.43, "mean_PBEsol_born_charge_along_a_b_c_e": [2.54, 2.51, 2.41]}, "Zr": {"mean_bond_A": 2.102, "shortest_bond_A": 1.983, "coordination": 5.9, "largest_shift_A": 0.11, "mean_PBEsol_born_charge_along_a_b_c_e": [5.65, 5.82, 5.86]}, "Y": {"mean_bond_A": 2.225, "shortest_bond_A": 2.196, "coordination": 5.9, "largest_shift_A": 0.02, "mean_PBEsol_born_charge_along_a_b_c_e": [3.74, 4.52, 4.6]}, "O": {"largest_shift_A": 0.81, "mean_PBEsol_born_charge_along_a_b_c_e": [-2.66, -2.73, -2.76]}, "H": {"mean_bond_A": 0.991, "shortest_bond_A": 0.991, "coordination": 1.0, "largest_shift_A": 0.76, "mean_PBEsol_born_charge_along_a_b_c_e": [0.33, 0.28, 1.3]}}, "framework's_bonds": {"ideal": 48, "lost": 0, "new": 0}, "valence_edge": {"over_the_mean_potential_at_the_oxygen_cores_eV": 121.69, "elements'_shares": {"O": 0.86, "Y": 0.1}}, "conduction_edge": {"over_the_mean_potential_at_the_oxygen_cores_eV": 125.76, "elements'_shares": {"Zr": 0.86, "Sr": 0.08, "O": 0.06}}}, "changes": {"from": "perovskite SrZrO₃, stress-free", "1000 over the mean static permittivity": {"r²SCAN+rVV10": 0.7, "PBEsol": 0.4, "LDA": 1.1, "methods_agree_on_the_sign": "too close to tell"}, "the permittivity between fields of ±1 MV/cm along the most polarisable axis": {"r²SCAN+rVV10": -0.4, "PBEsol": -0.6, "LDA": -2.2, "methods_agree_on_the_sign": "too close to tell"}, "the gap, in eV": {"r²SCAN+rVV10": -0.22, "PBEsol": -0.24, "LDA": -0.28, "HSE06": -0.16, "dielectric-dependent hybrid": -0.1, "methods_agree_on_the_sign": "yes"}}, "r²SCAN+rVV10_structure": {"cell_A": [[8.247, -0.041, 0.003], [-0.041, 8.312, 0.0], [0.003, 0.0, 8.192]], "fractional_positions": {"Sr": "0.0198 0.9832 0.0055; 0.9814 0.0052 0.5003; 0.0150 0.4742 0.0042; 0.9876 0.5210 0.5021; 0.5119 0.9843 0.0033; 0.4870 0.9948 0.4987; 0.5211 0.4983 0.0080; 0.4704 0.5416 0.4968", "Zr": "0.2520 0.2487 0.2553; 0.2446 0.7506 0.2489; 0.2450 0.7489 0.7553; 0.7512 0.2507 0.2559; 0.7613 0.2471 0.7558; 0.7502 0.7509 0.2508; 0.7486 0.7498 0.7537", "Y": "0.2493 0.2467 0.7507", "O": "0.3005 0.3003 0.0122; 0.9997 0.2210 0.2023; 0.2817 0.9969 0.2068; 0.2147 0.1845 0.4922; 0.9920 0.2084 0.8099; 0.2925 0.9880 0.7985; 0.1997 0.7138 0.0037; 0.9971 0.7843 0.2880; 0.2170 0.5000 0.2942; 0.2831 0.7801 0.5004; 0.9958 0.7893 0.7175; 0.2096 0.5068 0.7067; 0.6854 0.2343 0.0010; 0.5044 0.2807 0.3231; 0.7175 0.0013 0.2835; 0.8142 0.2699 0.5027; 0.5128 0.2830 0.6595; 0.7086 0.0003 0.7213; 0.7712 0.7930 0.0027; 0.4973 0.7186 0.2221; 0.7809 0.5012 0.2177; 0.7192 0.7164 0.5018; 0.4983 0.7078 0.7830; 0.7858 0.4991 0.7872", "H": "0.5248 0.2753 0.5393"}}, "notes_on_the_results": {"doubts": ["In r²SCAN+rVV10, PBEsol and the LDA the cell is polar, so its permittivity may be a frozen ferroelectric's, and far from that at room temperature."]}, "run_times": ["a search with the learned potential PET-MAD (41 atoms): 144 s on 16 vCPUs (Intel Xeon).", "PBEsol relaxation in VASP, 4 runs (41 atoms): 425 to 891 s each on 32 vCPUs (AMD EPYC, Intel Xeon).", "PBEsol forces on displaced atoms in VASP, 15 runs (41 atoms): 1,078 to 1,999 s each on 32 vCPUs (AMD EPYC, Intel Xeon).", "r²SCAN+rVV10 relaxation in VASP, 2 runs (41 atoms): 834 to 1,320 s each on 32 vCPUs (AMD EPYC, Intel Xeon).", "PBEsol permittivity and Born charges by perturbation theory in VASP, 2 runs (41 atoms): 1,229 to 1,878 s each on 32 vCPUs (AMD EPYC, Intel Xeon).", "r²SCAN+rVV10 forces on displaced atoms in VASP, 7 runs (41 atoms): 1,138 to 1,663 s each on 32 vCPUs (AMD EPYC, Intel Xeon).", "r²SCAN+rVV10 relaxation under constant forces in VASP, 2 runs (41 atoms): 1,266 to 2,307 s each on 32 vCPUs (AMD EPYC, Intel Xeon).", "r²SCAN+rVV10 levels on a fine mesh in VASP (41 atoms): 1,682 s on 32 vCPUs (Intel Xeon).", "PBEsol relaxation under constant forces in VASP, 2 runs (41 atoms): 367 to 457 s each on 32 vCPUs (AMD EPYC, Intel Xeon).", "PBEsol levels on a fine mesh in VASP, 2 runs (41 atoms): 388 to 530 s each on 32 vCPUs (AMD EPYC, Intel Xeon).", "LDA relaxation in VASP (41 atoms): 364 s on 32 vCPUs (Intel Xeon).", "LDA forces on displaced atoms in VASP, 4 runs (41 atoms): 477 to 1,617 s each on 32 vCPUs (Intel Xeon).", "LDA permittivity and Born charges by perturbation theory in VASP (41 atoms): 1,285 s on 32 vCPUs (AMD EPYC).", "LDA relaxation under constant forces in VASP, 2 runs (41 atoms): 374 to 423 s each on 32 vCPUs (AMD EPYC).", "LDA levels on a fine mesh in VASP (41 atoms): 373 s on 32 vCPUs (Intel Xeon).", "HSE06 single point in VASP (41 atoms): 1,335 s on 32 vCPUs (AMD EPYC).", "dielectric-dependent hybrid single point in VASP (41 atoms): 877 s on 32 vCPUs (Intel Xeon)."]}